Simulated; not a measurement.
{"formula": "Ba2CaLaSe4", "space_group": "P2/m", "property": "orbital make-up of the electronic states", "method": {"name": "r²SCAN+rVV10, with Löwdin's projections of the states", "program": "our DFT code", "known_error": "In our tests on 61 crystals, our DFT code and VASP agreed within 0.05 eV on a centre and 1 point on a share nine times in ten, but another choice of orbitals often changes a share by 10 to 60% of itself, and typically moves a centre by 0.1 eV, or by 0.3 for an early metal's d and 0.7 for a metal's p."}, "notes": ["Our DFT code projects the states on free atoms' orbitals, made orthogonal by Löwdin's method, and our own script averages over energy, so counts and shares are approximate.", "A shell's centre is the mean energy of the middle 80% of its filled states, over all its element's atoms, and its marks are the means around their 10% and 90% points. Its count includes its share of the bonds, so a formally empty shell has one too.", "Energies are from the Fermi level, and states are counted down to −12 eV, or −17 for Ba 5p, La 5d and Se 4p. A shell may have gaps between its marks, so its centre is a mean and needn't be a level. Weight in a distant band can pull a mark far out, and the centre too.", "Densities of states are of both spins, and are converged to about 5%, except beside narrow peaks and in dips. Those at the Fermi level are averaged over about 0.1 eV, so beside a steep edge they take in its tail.", "The rest of the states lies in shells that aren't named, such as most elements' outer s, or in no orbital, as between the atoms. Most metals' empty p shells aren't projected on, so their neighbours' counts and shares take in part of that weight.", "The empty d shells of Ba and Ca are projected on for the shares, and not for the counts.", "The d shells of Ba, Ca and La are wide enough to take in part of the neighbours' states, so their weight in the filled states and at the Fermi level can be too high.", "The f shell of La is empty in the free atom, so its count is mixed in from other states, and its weight in the filled states and at the Fermi level depends much on the projection.", "These states are calculated without spin–orbit coupling, which would split Ba 5p and Se 4p."], "values": {"filled_shells": {"Ba 5p": {"electrons_per_atom": 6.0, "centre_eV": -14.45, "lower_mark_eV": -15.1, "upper_mark_eV": -13.3}, "La 5d": {"electrons_per_atom": 2.0, "centre_eV": null, "lower_mark_eV": null, "upper_mark_eV": -0.3}, "La 4f": {"electrons_per_atom": 0.2, "centre_eV": -3.23, "lower_mark_eV": -4.2, "upper_mark_eV": -0.6}, "Se 4p": {"electrons_per_atom": 5.2, "centre_eV": -3.9, "lower_mark_eV": -4.8, "upper_mark_eV": -3.2}}, "states_at_the_fermi_level_per_eV_per_atom": 0.27, "mean_states_per_eV_per_atom_in_ranges_from_the_fermi_level": {"−1.5 to 0 eV": 0.083, "−0.3 to 0 eV": 0.24, "0 to 0.3 eV": 0.36, "0 to 1.5 eV": 1.37}, "shares_at_the_fermi_level_percent": {"Ba 5d": 43, "La 5d": 34, "Ca 3d": 8, "Se 4p": 6, "La 4f": 5, "the rest": 4}, "states_at_the_fermi_level_per_eV_per_atom_of_its_element": {"Ba 5d": 0.46, "Ca 3d": 0.17, "La 5d": 0.73, "La 4f": 0.1, "Se 4p": 0.031}}, "structure": {"cell": {"a": 7.634, "b": 4.413, "c": 7.794, "beta": 109.12}, "sites": [["Ba", "1a", 0, 0, 0], ["Ba", "1e", 0.5, 0.5, 0], ["Ca", "1f", 0, 0.5, 0.5], ["La", "1g", 0.5, 0, 0.5], ["Se", "2m", 0.2387, 0, 0.7227], ["Se", "2n", 0.255, 0.5, 0.2743]], "relaxed_in": "r²SCAN+rVV10", "starting_structure": "a calculated one from the Alexandria database"}, "ground_state": {"method": "r²SCAN+rVV10", "program": "our DFT code", "energy_above_hull_meV_per_atom": 39, "magnetic_order": "none"}, "notes_on_the_results": {"notes": ["Part of La 5d lies far down, among the s bands, which pull its lower mark down to −11.3 eV, and can pull its centre too, which comes out at −4.01 eV, so neither is given as a value.", "Within 1.5 eV of the Fermi level the density of states, per eV and atom and averaged over about 0.1 eV, is highest (4.76) at +1.35 eV. Unaveraged, it is under 0.002, as in a gap or a very light band, from about −2.78 to −0.78 eV."]}, "run_times": {"this_property": ["Our DFT code, r²SCAN+rVV10 single point with density of states, 2 runs (8 atoms, 200 k-points, 1,215-point k-mesh for the density of states): 45 to 54 s each on 16 vCPUs (Intel Xeon).", "Of these, the runs added for the analysis of the shells (methods run: r²SCAN+rVV10) used 14 vCPU-minutes.", "Of these, the runs added for the analysis of the Fermi level (methods run: r²SCAN+rVV10) used 12 vCPU-minutes.", "A calculation may also rest on runs that weren't added for it."]}}